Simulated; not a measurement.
{"formula": "Co2F5", "space_group": "Cc", "property": "Bader charges", "method": {"name": "r²SCAN+U (U = 2.3 eV on Co), with Bader's analysis of the density", "program": "our DFT code", "known_error": "In our tests on over 100 crystals, our DFT code's and VASP's mean charges of an element differed by 0.01 e in the median, and by about 0.3 e at most, in perchlorates, where our DFT code's match a calculation with all the electrons."}, "notes": ["Sites are numbered by element in the order of the structure's list, and are given only where an element's atoms differ by 0.05 e or more.", "A Bader charge is not an oxidation state: in a salt it's usually smaller, and in an alloy it also counts how the atoms share the space.", "Our own script averages the atoms' charges, and gives any maximum of the density on a bond between two like atoms of a non-metal or metalloid to those atoms.", "The remaining notes are on the crystal's structure and ground state.", "In our tests on five chlorides and bromides, the gap in r²SCAN with a U was up to 1.5 eV too narrow. We have tested no fluoride, whose gap may be several eV too narrow.", "r²SCAN+U can choose the wrong magnetic order, or give one to a crystal that really has none.", "With a U, an order of the d orbitals can distort a crystal far more than it really does."], "structure": {"cell": {"a": 4.821, "b": 9.83, "c": 7.295, "beta": 109.26}, "sites": [["Co", "4a", 0, 0.0231, 0], ["Co", "4a", 0.1394, 0.2735, 0.7813], ["F", "4a", 0.1175, 0.4146, 0.9377], ["F", "4a", 0.2308, 0.1314, 0.6499], ["F", "4a", 0.3311, 0.3265, 0.325], ["F", "4a", 0.3661, 0.1584, 0.0325], ["F", "4a", 0.4572, 0.3987, 0.7482]], "relaxed_in": "r²SCAN+U (U = 2.3 eV on Co)", "starting_structure": "a calculated one from the Open Quantum Materials Database"}, "values": {"mean_charges_e": {"Co": 1.78, "F": -0.71}, "charges_of_unlike_sites_e": {"Co1": 1.58, "Co2": 1.98, "F1": -0.67, "F2": -0.69, "F3": -0.7, "F4": -0.74, "F5": -0.76}, "mean_basin_volumes_Å3": {"Co": 8.5, "F": 12.9}}, "ground_state": {"method": "r²SCAN+U", "program": "our DFT code", "energy_above_hull_meV_per_atom": 65, "magnetic_order": "antiferromagnetic"}, "notes_on_the_results": {"notes": ["The remaining notes are on the crystal's structure and ground state.", "The crystal's relaxation began in space group Fdd2 with 14 atoms in the primitive cell, and didn't keep that symmetry.", "Against the structure on which the magnetic orders were first compared, the lowest one's relaxation shifts atoms by up to 0.10 Å."]}, "run_times": {"this_property": ["Our DFT code, r²SCAN+U single point with Bader charges (28 atoms, 324 k-points, spin-polarised): 10 min on 16 vCPUs (AMD EPYC)."]}}